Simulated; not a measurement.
{"title": "A matched pair for the selective deposition of HfO₂: HfCl₄, with SiMe₂(nBu)(NMe₂) as the inhibitor, on Cu(111) and on HfO₂", "precursor": "HfCl₄ [hafnium tetrachloride]", "inhibitor": "SiMe₂(nBu)(NMe₂) [butyl(dimethylamino)dimethylsilane]", "co-reactant": "H₂O [water]", "series": ["Selective deposition: HfCl₄ [hafnium tetrachloride], after each inhibitor, on two surfaces. The first is bare Cu(111), and the second is amorphous HfO₂ with 6.7 OH per nm²"], "method": "Plane-wave PAW DFT, on periodic slabs. Learned potentials quenched any glass and proposed the poses and paths, and r²SCAN+rVV10 refined the lowest, so it gives the structures, bond lengths and charges. The other functionals' energies are single points on those structures, with hybrids only where the slab has a gap. A lower pose or path may exist, and only a few sorts of first reaction were searched. On a layer those were up to three sorts at what is left of the surface, and one attack on the inhibitor.", "known_errors": "Such calculations failed our test of whether they predict a measured selectivity. A kinetic rule, which we fixed beforehand, turned their energies into a call of growth on one surface, on the other, or with no selectivity. It was right for 22 of 50 published cases (44%), where always saying “no selectivity” is right for 25. Of the 25 selective cases it got 6 and had 3 backwards, and it called 9 of the other 25 selective. Where all the functionals agreed it was right for 19 of 38. On 24 further cases it got 11, as does that same guess. This tests the slabs, the energies and that rule together, and says nothing of any one energy's accuracy. The simpler comparisons of rates that are given here weren't tested themselves, and neither they nor the methods' agreement should be read as a forecast of whether or where a film grows. Each surface is one small, ideal patch, which is taken to stay as it is. A rate is that of the most reactive site that was found, however scarce, so a face with few such sites can seem as reactive as one with many. Steps, grain boundaries, dirt, later reactions, the precursor's decomposition in the gas and the growth of nuclei are left out, so a ratio of first steps' rates isn't a film's selectivity. This method's transition states missed our check against measurements: r²SCAN+rVV10 put 18 of 19, mostly of small molecules on silicon and metals, lower against the gas than experiments do, and was off by 0.38 eV on average (76% of their mean size, or 3.7 decades in a rate at 250 °C), and rev-vdW-DF2 by 0.30 eV (59%). A second check judged r²SCAN+rVV10's mean errors by pass marks that we fixed beforehand. Its measurements are mostly of small molecules, and its desorptions mostly of weakly bound ones, near 200 K. The 55 free-energy barriers to desorption from metals were 22% off, mostly too high, which passes, but is no better than guessing one value for all (rev-vdW-DF2 was 30% off, mostly too low, and misses). Without Au and Ag r²SCAN+rVV10's error is 32%, which would miss. The 31 on bare oxides and graphite were 18% off, which passes (rev-vdW-DF2 was 29% off, and misses). The 20 prefactors of desorption were 1.5 decades off, mostly too high, which only just passes, but is no better than guessing one value for all. The 16 free-energy barriers to a first reaction on metals were 26% off, mostly too low, which misses (rev-vdW-DF2 was 26% off, mostly too low, and misses). The 14 free-energy barriers to a layer's decomposition on metals were 51% off, mostly too high, which misses, and is no better than guessing one value for all (rev-vdW-DF2 was 50% off, and misses). The worst was four times too high, in a perfect layer that left its fragments no free site, and 3 more layers gave no value. The 10 chances that a precursor reacts at a collision were 4.2 decades off, too high in 8, which misses, and is no better than guessing one value for all (rev-vdW-DF2 was 4.0 decades off, too high in 8, and misses). About half of those references are our estimates from the dose that saturates a face, whereas the calculation is for its best site. The 12 chances that H₂ or CH₄ reacts at a collision with a metal were 1.6 decades off, too high in 12, which passes (rev-vdW-DF2 was 1.0 decades off, too high in 10, and passes). The 43 full layers' densities were 27% off, which misses. On metals the outcome was right for 42 of 43 molecules that react on heating, and 18 of 27 that leave whole, which misses. Another 5 of its slowest cases hadn't ended. No rate was checked for a precursor of Mo, Ru or Hf, on a native oxide, or for any precursor on a layer.", "definitions": "Energies are electronic ones, in eV, with no zero-point term. A binding energy, a top and a reaction energy count from the surface and the molecule apart, and are negative where they lie lower. A reaction's top is its highest saddle, or what stands in for one, and its products may lie higher still. Its barrier is that top above the whole molecule's bound state, as it's given. No barrier was searched between that state and the gas or a path's start, so the desorption barrier is taken as the binding's size. A reaction's values are those of the site where its path was followed, and its product may lie lower at another. A table of the fastest reaction's rates takes each method's own fastest at each temperature. But on a layer each reaction's way in from the gas was followed too, and gives the top where it's the harder step. A layer's loss counts from the intact layer, with any co-reactant apart. It's that of one of the better-held molecules, so a weaker one may go sooner, and the last ones later. A method that has no value for it is given r²SCAN+rVV10's in the fates. Those and the uptakes are a freshly dosed layer's, before any co-reactant. A star marks what is bound to the surface, and ·H a molecule or ligand that has taken up a hydrogen.", "rates": {"about": "Rates are by transition-state theory, from each named method's energies on r²SCAN+rVV10's structures, with a value for each temperature. The spread is the range of the methods' logarithms. rev-vdW-DF2 and optB88-vdW are close kin, so their agreement shows little. Gases are ideal, with their translation, rigid rotation, symmetry number and spin. Calculated vibrations are r²SCAN+rVV10's harmonic ones, of the whole molecule and of the surface's light atoms that it engages. A small imaginary one counts as real, and any under 50 cm⁻¹ is raised to that. Vibrations from the clean face are r²SCAN+rVV10's harmonic ones for the same sort of state without the inhibitor, so they leave out any entropy that crowding takes. Estimated vibrations come from a rule of ours, which turns a gas's rigid motions into soft vibrations and is fitted to calculated ones, so their prefactors are only typical ones. On 919 calculated states, most of them outside that fit, it misses the free energy's thermal part by 12% on average (about 13-fold in a rate at 280 °C), and by far more with bulky ligands, so it's shifted to match a like calculated state where there is one. Every site is taken to cover 0.2 nm², to match the calculated one, to ignore its neighbours and to trap each molecule that strikes it while it's empty. Desorption follows from that by detailed balance. “At once” marks a constant over kT/h, about 10¹³ s⁻¹, where this theory fails and no spread is given. A reaction's rate is how fast an unreacted site is converted for good, if that were its only reaction. A product can fall back until its by-product leaves, or until a further step uses it up, which is assumed to take a second. Only the time that a site spends unreacted is counted, so a rate can exceed that step's. A layer's group that leaves as a molecule counts as lost only once it's in the gas. An H atom that splits off an arriving molecule on a metal is assumed not to return. The rate includes the wait for a molecule, so it can't exceed the collisions, and methods that all reach that limit may still differ on the barrier. Tunnelling, other conformers and a weakly bound molecule's free gliding are left out, so the spread isn't the whole error. These are single steps on an ideal face, and not rates of growth.", "celsius": [150, 250, 350], "pressures_Pa": {"precursor": 10, "inhibitor": 100, "co-reactant": 100}}, "surfaces": {"Cu(111)": {"is": "bare Cu(111)", "work_function_eV": {"r²SCAN+rVV10": 4.93}}, "HfO₂": {"is": "amorphous HfO₂ with 6.7 OH per nm²", "note": "This is one patch of 1.2 nm² of one glass, whose sites differ from each other and from other patches'.", "slab's_band_edges_from_the_vacuum_eV": {"r²SCAN+rVV10": {"highest_filled": -5.69, "lowest_empty": -1.4}, "HSE06-D3(BJ)": {"highest_filled": -6.39, "lowest_empty": -1.07}}}}, "precursor_on_the_clean_surfaces": {"Cu(111)": {"cell": "0.88 nm², 64 atoms before the gas, 4×4 k-points and 510 eV", "whole_molecule": {"held_by": "4 bonds between its Hf and the face's Cu and 3 bonds between its Cl and the face's Cu", "shortest_distances_Å": {"its Hf to the face's Cu": 2.51, "its Cl to the face's Cu": 2.43}, "its_most_stretched_bond": "Hf–Cl, by 8%", "bader_charge_of_the_bound_molecule_e": -0.3, "binding_energy_eV": {"r²SCAN+rVV10": -1.24, "rev-vdW-DF2": -0.72, "optB88-vdW": -0.78, "spread": "0.52 eV (42%)"}, "vibrations": "calculated", "desorption": {"log10_prefactor_per_second_at_250_C": 16.5, "log10_rate_constant_per_second": {"r²SCAN+rVV10": [3.0, 5.6, 7.4], "rev-vdW-DF2": [9.2, 10.6, 11.6], "optB88-vdW": [8.5, 10.1, 11.1], "spread": [6.2, 5.0, 4.2]}}}, "fastest_reaction_by_r²SCAN+rVV10_at_250_C": {"equation": "HfCl₄ → HfCl₃* + Cl*", "doubts": ["Some of these results are doubtful; see the notes after them."], "sort": "scission of its Hf–Cl bond", "lengths_at_its_top_Å": {"Hf–Cl, parting": 2.95}, "bader_charge_of_the_gas's_atoms_at_its_end_e": -0.21, "reaction_energy_eV": {"r²SCAN+rVV10": -1.19, "rev-vdW-DF2": -0.71, "optB88-vdW": -0.77, "spread": "0.48 eV (40%)"}, "vibrations": "calculated", "log10_prefactor_per_second_at_250_C": 12.8, "notes_on_the_results": {"doubts": ["By r²SCAN+rVV10 at 250 °C its product mostly falls back, so its rate rests on the assumed further step, and would be higher if that is quicker, as when its parts move apart on the metal or one of them desorbs."]}}}, "HfO₂": {"cell": "1.19 nm², 105 atoms before the gas, 1×1 k-points and 540 eV", "whole_molecule": {"held_by": "2 bonds between its Hf and the face's O, 1 bond between its Cl and the face's Hf and 2 hydrogen bonds between its Cl and the face's H", "shortest_distances_Å": {"its Hf to the face's O": 2.13, "its Cl to the face's Hf": 2.75, "its Cl to the face's H": 2.24}, "its_most_stretched_bond": "Hf–Cl, by 9%", "bader_charge_of_the_bound_molecule_e": -0.12, "binding_energy_eV": {"r²SCAN+rVV10": -2.85, "rev-vdW-DF2": -2.36, "optB88-vdW": -2.59, "HSE06-D3(BJ)": -3.03, "ωB97M-V": -3.01, "spread": "0.67 eV (24%)"}, "vibrations": "calculated", "desorption": {"log10_prefactor_per_second_at_250_C": 17.6, "log10_rate_constant_per_second": {"r²SCAN+rVV10": [-15.0, -8.7, -4.5], "rev-vdW-DF2": [-9.2, -4.1, -0.6], "optB88-vdW": [-11.9, -6.3, -2.5], "HSE06-D3(BJ)": [-17.2, -10.5, -6.0], "ωB97M-V": [-16.9, -10.3, -5.9], "spread": [8.0, 6.4, 5.4]}}}, "fastest_reaction_by_r²SCAN+rVV10_at_250_C": {"equation": "O–H* + HfCl₄ → O–HfCl₃* + HCl", "sort": "exchange of its Cl with the face's O–H", "lengths_at_its_top_Å": {"O–H, parting": 1.39, "H–Cl, forming": 1.43, "Hf–O, forming": 1.88}, "reaction_energy_with_the_by_product_in_the_gas_eV": {"r²SCAN+rVV10": -1.53, "rev-vdW-DF2": -1.23, "optB88-vdW": -1.38, "HSE06-D3(BJ)": -1.68, "ωB97M-V": -1.65, "spread": "0.45 eV (29%)"}, "desorption_barrier_of_the_by_product_eV": {"r²SCAN+rVV10": 0.39, "rev-vdW-DF2": 0.37, "optB88-vdW": 0.41, "HSE06-D3(BJ)": 0.42, "ωB97M-V": 0.34, "spread": "0.08 eV (21%)"}, "vibrations": "calculated", "log10_prefactor_per_second_at_250_C": 12.5}, "other_reactions": [{"equation": "HfCl₄ → HfCl₃* + Cl*", "r²SCAN+rVV10": {"reaction_energy_eV": -2.65}, "notes_on_the_results": {"doubts": ["At 250 °C its product mostly falls back."]}}]}}, "inhibitor_on_the_clean_surfaces": {"Cu(111)": {"cell": "1.48 nm², 108 atoms before the gas, 3×3 k-points and 510 eV", "whole_molecule": {"held_by": "1 bond between its N and the face's Cu", "shortest_distances_Å": {"its N to the face's Cu": 2.3}, "its_most_stretched_bond": "Si–N, by 4%", "bader_charge_of_the_bound_molecule_e": -0.01, "binding_energy_eV": {"r²SCAN+rVV10": -1.31, "rev-vdW-DF2": -0.95, "optB88-vdW": -1.15, "spread": "0.36 eV (27%)"}, "vibrations": "calculated", "desorption": {"log10_prefactor_per_second_at_250_C": 19.3, "log10_rate_constant_per_second": {"r²SCAN+rVV10": [4.3, 7.2, 9.1], "rev-vdW-DF2": [8.6, 10.7, 12.0], "optB88-vdW": [6.2, 8.8, 10.4], "spread": [4.3, 3.5, 2.9]}}}, "fastest_reaction_by_r²SCAN+rVV10_at_250_C": {"equation": "SiMe₂(nBu)(NMe₂) → C₈H₂₀NSi* + H*, by C–H scission", "doubts": ["Some of these results are doubtful; see the notes after them."], "sort": "scission of one of its C–H bonds", "lengths_at_its_top_Å": {"C–H, parting": 1.68}, "bader_charge_of_the_gas's_atoms_at_its_end_e": -0.66, "vibrations": "calculated", "log10_prefactor_per_second_at_250_C": 12.0, "notes_on_the_results": {"doubts": ["By r²SCAN+rVV10 at 250 °C its H could return within a second, so its rate holds only if that H is carried off.", "Another proposed path, which might be lower, came to nothing in DFT.", "Its reaction energy is that of a lower form of the product, to which no way was calculated."]}}, "other_reactions": [{"equation": "SiMe₂(nBu)(NMe₂) → SiMe₂(nBu)* + NMe₂*"}]}, "HfO₂": {"cell": "1.19 nm², 105 atoms before the gas, 1×1 k-points and 540 eV", "doubts": ["Some of these results are doubtful; see the notes after them."], "whole_molecule": {"held_by": "1 bond between its N and the face's Hf", "shortest_distances_Å": {"its N to the face's Hf": 2.69}, "its_most_stretched_bond": "Si–N, by 5%", "bader_charge_of_the_bound_molecule_e": 0.02, "binding_energy_eV": {"r²SCAN+rVV10": -1.42, "rev-vdW-DF2": -1.1, "optB88-vdW": -1.5, "HSE06-D3(BJ)": -1.59, "ωB97M-V": -1.61, "spread": "0.51 eV (36%)"}, "vibrations": "calculated", "desorption": {"log10_prefactor_per_second_at_250_C": 20.4, "log10_rate_constant_per_second": {"r²SCAN+rVV10": [5.1, 8.0, 10.0], "rev-vdW-DF2": [8.9, 11.1, 12.6], "optB88-vdW": [4.1, 7.2, 9.3], "HSE06-D3(BJ)": [3.1, 6.4, 8.6], "ωB97M-V": [2.8, 6.2, 8.4], "spread": [6.1, 4.9, 4.2]}}}, "fastest_reaction_by_r²SCAN+rVV10_at_250_C": {"equation": "O–H* + SiMe₂(nBu)(NMe₂) → O–SiMe₂(nBu)* + HNMe₂", "sort": "exchange of its NMe₂ with the face's O–H", "lengths_at_its_top_Å": {"O–H, parting": 1.95, "H–N, forming": 1.03, "Si–O, forming": 2.43}, "desorption_barrier_of_the_by_product_eV": {"r²SCAN+rVV10": 0.85, "rev-vdW-DF2": 0.83, "optB88-vdW": 0.97, "HSE06-D3(BJ)": 0.93, "ωB97M-V": 0.83, "spread": "0.14 eV (16%)"}, "vibrations": "calculated", "log10_prefactor_per_second_at_250_C": 11.9}, "other_reactions": [{"equation": "SiMe₂(nBu)(NMe₂) → SiMe₂(nBu)* + NMe₂*", "notes_on_the_results": {"doubts": ["At 250 °C its product mostly falls back.", "A path with a saddle 0.21 eV lower was passed over, for its poorer product or its other stages."]}}], "notes_on_the_results": {"doubts": ["The bound molecule comes within 2.4 Å of its periodic image, so its energy includes that contact."]}}}, "inhibitor_layers": {"Cu(111)": {"form": "a layer of SiC₈H₂₀N from SiMe₂(nBu)(NMe₂), held by C–Cu and N–Cu bonds (SiMe₂(nBu)(NMe₂) → SiC₈H₂₀N* + ½ H₂)", "molecules_in_the_cell": 2, "molecules_per_nm2": 1.3, "height_Å": 5.4, "bonds_to_the_face": {"C–Cu": {"for_each_molecule": 3.0, "mean_Å": 2.25}, "N–Cu": {"for_each_molecule": 1.0, "mean_Å": 2.27}}, "share_of_the_face_hidden_from_above": 0.78, "widest_opening_from_above_Å": 4.0, "widest_opening_with_one_missing_Å": 6.5, "energy_of_adding_the_first_eV": {"r²SCAN+rVV10": -0.7, "rev-vdW-DF2": -0.22, "optB88-vdW": -0.32, "spread": "0.48 eV (69%)"}, "loss_by_heat": {"equation": "C₈H₂₀NSi* → CH₂* + C₇H₁₈NSi*", "doubts": ["Its top is the highest structure on the lowest way through all that DFT's search calculated, and may be no true saddle.", "Only the scission of one of each molecule's Si–C bonds was searched. Its other bonds may part far sooner.", "Some of these results are doubtful; see the notes after them."], "reaction_energy_eV": {"r²SCAN+rVV10": 0.9, "rev-vdW-DF2": 0.94, "optB88-vdW": 1.03, "spread": "0.13 eV (14%)"}, "vibrations": "estimated", "log10_rate_of_crossing_its_top_per_molecule_per_second": {"r²SCAN+rVV10": [-4.0, -0.7, 1.6], "rev-vdW-DF2": [-3.4, -0.2, 2.0], "optB88-vdW": [-3.8, -0.5, 1.8], "spread": [0.6, 0.5, 0.4]}, "notes_on_the_results": {"doubts": ["An approximate top stands in for its transition state, so its rate is rough. By r²SCAN+rVV10 at 250 °C its product mostly falls back, so its rate of crossing is an upper limit on its decomposing by this path.", "Its top has no imaginary vibration among the atoms that were moved, so it's very flat, or needs more of the face to move.", "In C₈H₂₀NSi* → CH₂* + C₇H₁₈NSi* nothing was followed to the gas. Its products were reached by no joined path, and may still lie far above their lowest places. So the molecule may decompose nearly as fast as it crosses that top."]}}, "loss_by_H₂O": {"equation": "C₈H₂₀NSi* + H₂O → SiMe₂(nBu)(NMe₂) + OH*", "reaction_energy_with_the_by_product_in_the_gas_eV": {"r²SCAN+rVV10": 0.53, "rev-vdW-DF2": 0.38, "optB88-vdW": 0.55, "spread": "0.17 eV (32%)"}, "vibrations": "calculated", "log10_rate_per_molecule_per_second": {"r²SCAN+rVV10": [-6.2, -4.6, -3.5], "rev-vdW-DF2": [-7.3, -5.5, -4.3], "optB88-vdW": [-6.8, -5.1, -3.9], "spread": [1.1, 0.9, 0.8]}}}, "HfO₂": {"form": "a layer of SiC₆H₁₅ from SiMe₂(nBu)(NMe₂), held by Si–O bonds, in place of some of the face's H (SiMe₂(nBu)(NMe₂) + H* → SiC₆H₁₅* + C₂H₇N)", "molecules_in_the_cell": 3, "molecules_per_nm2": 2.5, "height_Å": 4.6, "bonds_to_the_face": {"Si–O": {"for_each_molecule": 1.0, "mean_Å": 1.64}}, "share_of_the_face_hidden_from_above": 0.96, "widest_opening_from_above_Å": 1.1, "widest_opening_with_one_missing_Å": 4.2, "face's_protons_left_in_the_cell": {"O–H": 5}, "energy_of_adding_the_first_eV": {"r²SCAN+rVV10": -1.43, "rev-vdW-DF2": -1.23, "optB88-vdW": -1.47, "HSE06-D3(BJ)": -1.57, "ωB97M-V": -1.49, "spread": "0.34 eV (24%)"}, "loss_by_heat": {"equation": "C₆H₁₅OSi* + H* → C₆H₁₆OSi", "doubts": ["Some of these results are doubtful; see the notes after them."], "note": "In r²SCAN+rVV10 its top is crossed far faster than this, and the rate is set by the escape of what leaves.", "reaction_energy_with_the_by_product_adsorbed_eV": {"r²SCAN+rVV10": 0.27, "rev-vdW-DF2": 0.2, "optB88-vdW": 0.18, "HSE06-D3(BJ)": 0.29, "ωB97M-V": 0.25, "spread": "0.11 eV (41%)"}, "reaction_energy_with_the_by_product_in_the_gas_eV": {"r²SCAN+rVV10": 1.75, "rev-vdW-DF2": 1.39, "optB88-vdW": 1.76, "HSE06-D3(BJ)": 1.87, "ωB97M-V": 1.87, "spread": "0.48 eV (27%)"}, "vibrations": "calculated", "log10_rate_per_molecule_per_second": {"r²SCAN+rVV10": [0.9, 4.7, 7.3], "rev-vdW-DF2": [5.1, 8.1, 10.1], "optB88-vdW": [0.8, 4.6, 7.2], "HSE06-D3(BJ)": [-0.5, 3.6, 6.3], "ωB97M-V": [-0.5, 3.6, 6.3], "spread": [5.6, 4.5, 3.8]}, "notes_on_the_results": {"doubts": ["On its path the molecule comes near its periodic image, so the values include that contact.", "The layer is crowded, in that its weakest molecule gains 0.5 eV less than a lone one in r²SCAN+rVV10. Any one molecule's loss can relieve that, so a fast loss may only thin the layer."]}}, "loss_by_H₂O": {"equation": "C₆H₁₅OSi* + H₂O → C₆H₁₆OSi + OH*", "doubts": ["Some of these results are doubtful; see the notes after them."], "note": "In r²SCAN+rVV10 its top is crossed far faster than this, and the rate is set by the escape of what leaves.", "reaction_energy_with_the_by_product_adsorbed_eV": {"r²SCAN+rVV10": -0.49, "rev-vdW-DF2": -0.43, "optB88-vdW": -0.47, "HSE06-D3(BJ)": -0.42, "ωB97M-V": -0.46, "spread": "0.07 eV (14%)"}, "reaction_energy_with_the_by_product_in_the_gas_eV": {"r²SCAN+rVV10": 0.69, "rev-vdW-DF2": 0.56, "optB88-vdW": 0.87, "HSE06-D3(BJ)": 0.86, "ωB97M-V": 0.87, "spread": "0.31 eV (45%)"}, "vibrations": "calculated", "log10_rate_per_molecule_per_second": {"r²SCAN+rVV10": [0.0, 2.6, 3.6], "rev-vdW-DF2": [2.6, 3.8, 4.3], "optB88-vdW": [-1.3, 0.8, 2.1], "HSE06-D3(BJ)": [-0.9, 1.0, 2.2], "ωB97M-V": [-1.8, 0.8, 2.1], "spread": [4.4, 3.0, 2.2]}, "notes_on_the_results": {"doubts": ["On its path the molecule comes near its periodic image, so the values include that contact.", "The layer is crowded, in that its weakest molecule gains 0.5 eV less than a lone one in r²SCAN+rVV10. Any one molecule's loss can relieve that, so a fast loss may only thin the layer."]}}}}, "precursor_on_a_full_layer": {"Cu(111)": {"note": "These take the layer as given, though r²SCAN+rVV10 doesn't show it to stay at 350 °C.", "cell": "1.48 nm², with 168 atoms in the slab and its layer, 2×2 k-points and a cutoff of 510 eV", "doubts": ["Some of these results are doubtful; see the notes after them."], "whole_molecule": {"held_by": "no bond or hydrogen bond, going by distances", "shortest_distances_Å": {"its Cl to the face's Cu": 3.29}, "height_of_its_Hf_above_the_undisturbed_layer's_highest_heavy_atom_Å": 0.8, "bader_charge_of_the_bound_molecule_e": -0.04, "binding_energy_eV": {"r²SCAN+rVV10": -0.56, "rev-vdW-DF2": -0.5, "optB88-vdW": -0.71, "spread": "0.21 eV (37%)"}, "vibrations": "estimated", "desorption": {"log10_prefactor_per_second_at_250_C": 16.5, "log10_rate_constant_per_second": {"r²SCAN+rVV10": [11.1, 12.1, 12.8], "rev-vdW-DF2": [11.8, 12.7, "at once"], "optB88-vdW": [9.3, 10.7, 11.6], "spread": [2.5, 2.0, null]}}}, "other_reactions": [{"equation": "[C₈H₂₀NSi]* + HfCl₄ → Cl* + [C₈H₂₀NSi]HfCl₃*, where the inhibitor's group is in square brackets", "notes_on_the_results": {"doubts": ["At 250 °C its product mostly falls back."]}}], "notes_on_the_results": {"doubts": ["The whole precursor also has a lower state between the inhibitors. The rates don't wait in it, and so may be too high where it's cool."]}}, "HfO₂": {"note": "These take the layer as given, though r²SCAN+rVV10 doesn't show it to stay at 150 or 250 or 350 °C.", "cell": "1.19 nm², with 168 atoms in the slab and its layer, 1×1 k-points and a cutoff of 540 eV", "whole_molecule": {"held_by": "no bond or hydrogen bond, going by distances", "shortest_distances_Å": {"its Cl to an inhibitor's H": 2.75}, "height_of_its_Hf_above_the_undisturbed_layer's_highest_heavy_atom_Å": 0.0, "bader_charge_of_the_bound_molecule_e": 0.01, "binding_energy_eV": {"r²SCAN+rVV10": -0.48, "rev-vdW-DF2": -0.46, "optB88-vdW": -0.7, "HSE06-D3(BJ)": -0.63, "ωB97M-V": -0.55, "spread": "0.24 eV (50%)"}, "vibrations": "estimated", "desorption": {"log10_prefactor_per_second_at_250_C": 16.5, "log10_rate_constant_per_second": {"r²SCAN+rVV10": [12.1, 13.0, "at once"], "rev-vdW-DF2": [12.3, "at once", "at once"], "optB88-vdW": [9.5, 10.9, 11.7], "HSE06-D3(BJ)": [10.2, 11.5, 12.2], "ωB97M-V": [11.2, 12.2, 12.9], "spread": [2.8, null, null]}}}, "other_reactions": [{"equation": "O–[C₆H₁₅Si]* + HfCl₄ → O–HfCl₃* + [C₆H₁₅Si]Cl, where the inhibitor's group is in square brackets", "r²SCAN+rVV10": {"reaction_energy_with_the_by_product_in_the_gas_eV": -0.19}}]}}, "precursor_on_a_layer_with_one_molecule_missing": {"Cu(111)": {"note": "These take the layer as given, though r²SCAN+rVV10 doesn't show it to stay at 350 °C.", "cell": "1.48 nm², with 138 atoms in the slab and its layer, 2×2 k-points and a cutoff of 510 eV", "not_searched": ["No further reaction was searched, since in the learned potential the precursor reacts freely with the face itself."], "whole_molecule": {"held_by": "bonding of its Hf to the face's Cu and bonding of its Cl to the face's Cu", "shortest_distances_Å": {"its Cl to the face's Cu": 2.46, "its Hf to the face's Cu": 2.6}, "height_of_its_Hf_above_the_undisturbed_layer's_highest_heavy_atom_Å": -2.3, "bader_charge_of_the_bound_molecule_e": -0.31, "binding_energy_eV": {"r²SCAN+rVV10": -1.54, "rev-vdW-DF2": -1.05, "optB88-vdW": -1.18, "spread": "0.49 eV (32%)"}, "vibrations": "estimated", "desorption": {"log10_prefactor_per_second_at_250_C": 16.8, "log10_rate_constant_per_second": {"r²SCAN+rVV10": [-0.8, 2.6, 4.9], "rev-vdW-DF2": [5.0, 7.3, 8.8], "optB88-vdW": [3.5, 6.1, 7.8], "spread": [5.8, 4.7, 3.9]}}}, "fastest_reaction_by_r²SCAN+rVV10_at_250_C": {"equation": "HfCl₄ → HfCl₃* + Cl*", "doubts": ["Some of these results are doubtful; see the notes after them."], "sort": "scission of its Hf–Cl bond", "lengths_at_its_top_Å": {"Hf–Cl, parting": 3.25}, "reaction_energy_eV": {"r²SCAN+rVV10": -1.49, "rev-vdW-DF2": -1.0, "optB88-vdW": -1.12, "spread": "0.49 eV (33%)"}, "vibrations": "from the clean face and estimated", "log10_prefactor_per_second_at_250_C": 13.1, "notes_on_the_results": {"doubts": ["By r²SCAN+rVV10 at 250 °C its product mostly falls back, so its rate rests on the assumed further step, and would be higher if that is quicker, as when its parts move apart on the metal or one of them desorbs."]}}}, "HfO₂": {"note": "These take the layer as given, though r²SCAN+rVV10 doesn't show it to stay at 150 or 250 or 350 °C.", "cell": "1.19 nm², with 147 atoms in the slab and its layer, 1×1 k-points and a cutoff of 540 eV", "doubts": ["Some of these results are doubtful; see the notes after them."], "whole_molecule": {"held_by": "bonding of its Hf to the face's O, bonding of its Cl to the face's Hf and hydrogen bonding of its Cl to the face's H", "shortest_distances_Å": {"its Cl to the face's H": 2.41, "its Cl to the face's Hf": 2.73, "its Hf to the face's O": 2.09}, "height_of_its_Hf_above_the_undisturbed_layer's_highest_heavy_atom_Å": -0.7, "bader_charge_of_the_bound_molecule_e": -0.06, "binding_energy_eV": {"r²SCAN+rVV10": -1.65, "rev-vdW-DF2": -1.39, "optB88-vdW": -1.65, "HSE06-D3(BJ)": -1.74, "ωB97M-V": -1.8, "spread": "0.41 eV (25%)"}, "vibrations": "estimated", "desorption": {"log10_prefactor_per_second_at_250_C": 17.6, "log10_rate_constant_per_second": {"r²SCAN+rVV10": [-1.8, 1.9, 4.4], "rev-vdW-DF2": [1.3, 4.4, 6.5], "optB88-vdW": [-1.8, 2.0, 4.4], "HSE06-D3(BJ)": [-2.9, 1.1, 3.7], "ωB97M-V": [-3.5, 0.5, 3.2], "spread": [4.8, 3.9, 3.3]}}}, "fastest_reaction_by_r²SCAN+rVV10_at_250_C": {"equation": "O–H* + HfCl₄ → O–HfCl₃* + HCl", "doubts": ["Some of these results are doubtful; see the notes after them."], "sort": "exchange of its Cl with the face's O–H", "lengths_at_its_top_Å": {"O–H, parting": 1.72, "H–Cl, forming": 1.34, "Hf–O, forming": 1.92}, "reaction_energy_with_the_by_product_in_the_gas_eV": {"r²SCAN+rVV10": -0.47, "rev-vdW-DF2": -0.42, "optB88-vdW": -0.61, "HSE06-D3(BJ)": -0.66, "ωB97M-V": -0.57, "spread": "0.24 eV (51%)"}, "desorption_barrier_of_the_by_product_eV": {"r²SCAN+rVV10": 0.19, "rev-vdW-DF2": 0.09, "optB88-vdW": 0.17, "HSE06-D3(BJ)": 0.15, "ωB97M-V": 0.21, "spread": "0.12 eV (63%)"}, "vibrations": "calculated and from the clean face and estimated", "log10_prefactor_per_second_at_250_C": 13.1, "notes_on_the_results": {"doubts": ["Other bonds changed too, or an inhibitor was pushed up, and the energies include that."]}}, "other_reactions": [{"equation": "HfCl₄ → HfCl₃* + Cl*", "doubts": ["Some of these results are doubtful; see the notes after them."], "r²SCAN+rVV10": {"reaction_energy_eV": -1.24}, "notes_on_the_results": {"doubts": ["At 250 °C its product mostly falls back.", "Its saddle wasn't followed down to the reactants and the products.", "Other bonds changed too, or an inhibitor was pushed up, and the energies include that."]}}], "notes_on_the_results": {"doubts": ["Other bonds changed too, or an inhibitor was pushed up, and the energies include that."]}}}, "comparison": {"about": "These are calculated steps on ideal slabs, and no forecast of whether or where a film grows, even where the methods agree. A rule that we built on such steps called 22 of 50 published cases of selective deposition rightly (44%), where always saying “no selectivity” gets 25. What follows comes from the same states as the rates above. The precursor's uptake is how often an empty site gains it for at least a second. Where the bound molecule stays that long, every collision is assumed to count, less any that a calculated saddle before that state turns back. Otherwise it's the collisions times the chance of its likeliest reaction that leaves its central atom there. It has a range where a product can fall back or carry that atom off, or where the whole molecule, if it ignored its neighbours, would fill most sites but leaves within a second, as the further step that uses that state up takes a second or no time. Where r²SCAN+rVV10 has a by-product leave within that second, its calculated exit is the further step, and gives no range. By our own criterion the inhibitor stays where a lone molecule takes the layer's form within 100 s at 100 Pa, and then can't return to the gas within a second. A form that loses an H to a metal, or an acidic one to a bare metallic nitride's N or a metal's adsorbed O (whose hop to the metal is assumed), stays instead unless it's over 0.2 eV uphill in free energy, with that H adsorbed or gone as H₂ at 0.1 Pa, and always where we lack the H's energy. The layer is then taken to be complete, unless heat removes one of its molecules, or takes one over the top of a scission on a metal (other than a β hydrogen's), within a second, which may only thin it, and the precursor then has no rate. Nor has it where a form that wouldn't last crosses such a top, or loses one of two fragments other than H, sooner than it returns to the gas. Otherwise, where no form stays the surface is taken to be clean, though a few molecules may still break there, and where only another form does, whose layer wasn't calculated, the precursor has no rate. A layer is full by our own cut-off on what a further molecule gains, and a missing molecule's site is as it was before the inhibitor came. Further bonds, cross-links and reactions of a molecule's leftover ligands are left out, and only a few sorts of loss were searched. A form that has given off a by-product is assumed not to return, though on a hydroxylated oxide it might, by taking a neighbouring OH's proton.", "the_inhibitor's_fate": {"Cu(111)": {"note": "These leave out a possible way of decomposing, which wasn't searched.", "r²SCAN+rVV10": ["stays", "stays only if its by-product can't return", "doesn't stay"], "rev-vdW-DF2": ["doesn't stay", "doesn't stay", "doesn't stay"], "optB88-vdW": ["doesn't stay", "doesn't stay", "doesn't stay"]}, "HfO₂": {"r²SCAN+rVV10": ["thins or decomposes", "thins or decomposes", "thins or decomposes"], "rev-vdW-DF2": ["reacts too slowly to stay", "reacts too slowly to stay", "reacts too slowly to stay"], "optB88-vdW": ["thins or decomposes", "thins or decomposes", "thins or decomposes"], "HSE06-D3(BJ)": ["reacts too slowly to stay", "thins or decomposes", "thins or decomposes"], "ωB97M-V": ["reacts too slowly to stay", "thins or decomposes", "thins or decomposes"]}}, "log10_of_the_precursor's_uptake_on_Cu(111)_over_that_on_HfO₂": {"without the inhibitor": {"r²SCAN+rVV10": ["-3.0 to 0.0", "-5.5 to 0.0", "-7.2 to 0.0"], "rev-vdW-DF2": ["-8.8 to 0.0", "-10.2 to 0.0", "-11.1 to -0.1"], "optB88-vdW": ["-8.1 to 0.0", "-9.6 to 0.0", "-10.6 to 0.0"], "spread": [5.8, 4.7, 3.9]}}, "at_250_C": {"the inhibitor": "By r²SCAN+rVV10, on Cu(111) the inhibitor stays only if its by-product can't return, and on HfO₂ it thins or decomposes. On Cu(111) the layer's form lasts only if the H that it loses is carried off. On Cu(111) heat breaks up a better-held molecule of the layer in very roughly 10^1 s (C₈H₂₀NSi* → CH₂* + C₇H₁₈NSi*, +0.9 eV), though its fragments may rejoin. What that leaves can differ from the calculated gap. On Cu(111) the full layer's free energy is about 0.2 eV a cell above that of the clean face, with its by-product at 0.1 Pa, so it may not fill. On Cu(111) the layer may decompose far sooner than calculated, by a scission that wasn't searched. On HfO₂ heat removes a better-held molecule of the layer in very roughly 10^-5 s (C₆H₁₅OSi* + H* → C₆H₁₆OSi, +1.7 eV), which may only thin it, as it's crowded. What that leaves can differ from the calculated gap. On HfO₂ H₂O removes a better-held molecule of the layer in very roughly 10^-3 s (C₆H₁₅OSi* + H₂O → C₆H₁₆OSi + OH*, +0.7 eV), which may only thin it, as it's crowded. What that leaves can differ from the calculated gap. By rev-vdW-DF2 and optB88-vdW, on Cu(111) it doesn't stay. By rev-vdW-DF2, on HfO₂ it reacts too slowly to stay.", "without the inhibitor": "By r²SCAN+rVV10, on Cu(111) the precursor is taken up by reacting (HfCl₄ → HfCl₃* + Cl*), at about 10^-1 s⁻¹, or at about 10^4 s⁻¹ if that product, which can fall back, is used up at once. On HfO₂ the precursor binds by 2.8 eV and stays, and is assumed to be taken up at every collision, which is an upper limit, as any barrier on its way in is left out. Its calculated uptake is left undecided between the two by all 3 methods."}}}